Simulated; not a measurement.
{"formula": "Ca3PdGa3Sn2", "space_group": "P-62m", "property": "Mössbauer parameters", "of": {"nucleus": "119Sn"}, "method": {"name": "r²SCAN", "program": "dft", "known_error": "In our tests its isomer shifts missed 27 measured ones by 0.12 mm/s on average, and its splittings were typically a quarter off, and too large for tin(II)."}, "notes": ["The parameters are for atoms at rest. Velocities are for the γ ray of 23.87 keV. The splitting has the sign of eQVzz, for the excited level's tabulated quadrupole moment Q of −132 mb (Stone, IAEA, INDC(NDS)-0833, 2021).", "The isomer shift is against CaSnO₃ or SnO₂, from the density at the nucleus by a straight line that is fitted to the measured shifts of 27 sites. How well it ranks similar crystals hasn't been tested.", "Spin–orbit coupling is left out, which can move the gradients at and beside Sn. In our tests it moved some heavy elements' by next to nothing, and Bi's in Bi₂Se₃ by over half."], "values": {"sites": {"Sn": {"isomer_shift_mm_per_s": 2.02, "quadrupole_splitting_mm_per_s": 2.12, "Vzz_1e21_V_per_m2": -25.5, "asymmetry": 0, "Vzz_axis": "along c"}}}, "structure": {"cell": {"a": 7.212, "c": 4.529}, "sites": [["Ca", "3f", 0.4054, 0, 0], ["Pd", "1a", 0, 0, 0], ["Ga", "3g", 0.778, 0, 0.5], ["Sn", "2d", "1/3", "2/3", 0.5]], "relaxed_in": "r²SCAN", "starting_structure": "a calculated one from the Alexandria database"}, "ground_state": {"method": "r²SCAN", "program": "dft", "energy_above_hull_meV_per_atom": 70, "magnetic_order": "none"}, "notes_on_the_results": {"notes": ["By Löwdin's projections, Sn's valence shell holds 1.33 s and 3.04 p electrons, of which the p orbital along the axis of Vzz holds 1.26 electrons, and the two across it 0.89 each on average. These counts move charge from anions to cations, so they compare only between sites with like neighbours, and to about 0.03 electron. In our tests such counts followed large changes of a gradient, but not always those of about 10%. In a few test crystals an s electron was worth about +3.6 mm/s of shift, and a p electron −0.4."]}, "run_times": {"this_property": ["r²SCAN single point with electric field gradients (9 atoms, 2,592 k-points): 19 s on 16 vCPUs (AMD EPYC).", "r²SCAN single point with electric field gradients (9 atoms, 1,134 k-points): 38 s on 4 vCPUs (AMD EPYC).", "r²SCAN single point (9 atoms, 539 k-points): 43 s on 4 vCPUs (AMD EPYC).", "Together these used 10 vCPU-minutes."]}}